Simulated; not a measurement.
{"formula": "BrCl", "space_group": "Cmcm", "property": "orbital make-up of the electronic states", "method": {"name": "r²SCAN+rVV10, with Löwdin's projections of the states", "program": "our DFT code", "known_error": "In our tests on 61 crystals, our DFT code and VASP agreed within 0.05 eV on a centre and 1 point on a share nine times in ten, but another choice of orbitals often changes a share by 10 to 60% of itself, and typically moves a centre by 0.1 eV, or by 0.3 for an early metal's d and 0.7 for a metal's p."}, "notes": ["Our DFT code projects the states on free atoms' orbitals, made orthogonal by Löwdin's method, and our own script averages over energy, so counts and shares are approximate.", "A shell's centre is the mean energy of the middle 80% of its filled states, over all its element's atoms, and its marks are the means around their 10% and 90% points. Its count includes its share of the bonds, so a formally empty shell has one too.", "Energies are from the valence-band top, and states are counted down to −17 eV. A shell may have gaps between its marks, so its centre is a mean and needn't be a level. Weight in a distant band can pull a mark far out, and the centre too.", "The shares of the highest filled and the lowest empty state are means over any states that are degenerate with them. Those within 0.3 eV can differ, since a flatter band nearby can outweigh that state.", "The rest of the states lies in shells that aren't named, such as most elements' outer s, or in no orbital, as between the atoms.", "These states are calculated without spin–orbit coupling, which would split Br 4p.", "The remaining notes are on the crystal's structure and ground state.", "The gap of a halide in r²SCAN+rVV10 is typically 25 to 35% too narrow, by our tests."], "structure": {"cell": {"a": 6.391, "b": 4.568, "c": 7.703}, "sites": [["Br", "4a", 0, 0, 0], ["Cl", "4c", 0, 0.3131, 0.25]], "relaxed_in": "r²SCAN+rVV10", "starting_structure": "a calculated one from the Materials Project"}, "values": {"filled_shells": {"Br 4p": {"electrons_per_atom": 4.9, "centre_eV": -2.05, "lower_mark_eV": -5.6, "upper_mark_eV": -0.5}, "Cl 3p": {"electrons_per_atom": 5.1, "centre_eV": -2.89, "lower_mark_eV": -5.6, "upper_mark_eV": -0.7}}, "shares_within_0.3_eV_of_the_valence_band_top_percent": {"Br 4p": 58, "Cl 3p": 41}, "shares_within_0.3_eV_of_the_conduction_band_bottom_percent": {"Br 4p": 54, "Cl 3p": 39, "the rest": 7}, "shares_of_the_highest_filled_state_percent": {"Br 4p": 54, "Cl 3p": 46}, "shares_of_the_lowest_empty_state_percent": {"Br 4p": 53, "Cl 3p": 39, "the rest": 8}}, "ground_state": {"method": "r²SCAN+rVV10", "program": "our DFT code", "energy_above_hull_meV_per_atom": 0, "magnetic_order": "none"}, "notes_on_the_results": {"notes": ["The remaining notes are on the crystal's structure and ground state.", "The crystal's relaxation began in space group Cmc2_1 with 4 atoms in the primitive cell, and ended within 0.03 Å of the higher symmetry of space group Cmcm."]}, "run_times": {"this_property": ["Our DFT code, r²SCAN+rVV10 single point with density of states (4 atoms, 196 k-points, 1,800-point k-mesh for the density of states): 9 s on 16 vCPUs (AMD EPYC)."]}}